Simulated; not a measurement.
{"material": "amorphous Hf₇₄Ti₁₅Sc₁₁ oxide", "nominal_atomic_percent": {"Hf": 25.13, "O": 66.04, "Sc": 3.74, "Ti": 5.09}, "how_its_cells_were_made": "The learned potential PET-MAD-S 1.6 cooled 6 melts of about 100 atoms (starting temperature 4100 to 4500 K) at 91 to 280 K/ps, with its pressure corrected to DFT's, to 45% of their starting temperature, and then to 300 K in a few ps. VASP, in r²SCAN+rVV10 without spin, then relaxed each glass's atoms and volume at 0 K. Springs kept the hot anions from pairing. So fast a quench leaves more disorder than a real glass has, and the composition may really crystallise or unmix.", "cell": "Number 6 of 6. One cell's values scatter about the glass's.", "atoms_in_the_cell": {"Hf": 26, "O": 67, "Sc": 2, "Ti": 6}, "structure": {"method": "A learned potential's quench, last relaxed in r²SCAN+rVV10 by our DFT code.", "cubic_cell_side_angstrom": 10.535, "positions_angstrom": {"Hf": [[10.28, 6.5, 6.47], [7.76, 5.05, 4.75], [10.09, 0.54, 7.86], [9.45, 3.08, 10.24], [7.62, 2.94, 2.42], [5.94, 5.72, 0.41], [1.83, 4.05, 8.5], [7.98, 8.42, 4.9], [5.05, 7.13, 3.33], [7.59, 5.02, 7.99], [2.38, 8.68, 5.82], [5.65, 10.46, 7.39], [2.23, 1.3, 0.35], [4.51, 6.03, 8.04], [9.54, 6.33, 10.33], [2.5, 6.67, 0.58], [10.15, 10.52, 3.02], [2.73, 0.97, 7.67], [7.93, 8.35, 8.11], [4.55, 3.89, 2.65], [0.65, 3.64, 2.51], [2.62, 9.38, 2.65], [4.7, 9.2, 10.28], [0.44, 3.11, 5.65], [8.01, 8.46, 1.66], [5.43, 0.04, 2.5]], "O": [[0.81, 2.35, 7.75], [0.72, 2.59, 0.71], [9.2, 6.58, 4.66], [4.01, 10.4, 8.83], [9.09, 6.5, 8.28], [3.43, 4.5, 7.03], [3.81, 10.0, 6.44], [1.01, 4.8, 6.71], [9.98, 9.19, 8.85], [4.82, 7.05, 9.91], [4.39, 2.91, 4.5], [2.85, 5.53, 9.41], [1.35, 6.74, 5.01], [8.99, 10.27, 4.92], [1.9, 4.02, 4.36], [9.43, 1.88, 6.26], [6.49, 6.72, 7.85], [9.21, 6.72, 1.7], [4.63, 1.94, 7.14], [1.26, 0.09, 1.76], [5.47, 3.73, 0.75], [1.26, 10.15, 7.01], [7.63, 2.19, 0.49], [8.91, 4.83, 6.45], [8.71, 1.47, 3.22], [9.83, 4.08, 4.1], [3.58, 6.95, 6.5], [7.81, 5.12, 10.22], [8.1, 10.51, 7.97], [8.19, 7.97, 10.21], [2.23, 1.91, 5.82], [6.65, 6.79, 4.58], [7.9, 3.12, 8.66], [4.11, 5.46, 4.16], [6.33, 4.48, 6.32], [6.47, 1.06, 5.78], [3.65, 8.28, 4.21], [0.74, 7.23, 10.09], [6.21, 9.18, 8.92], [6.09, 1.23, 9.2], [4.18, 5.78, 1.69], [5.64, 4.52, 8.92], [6.71, 9.24, 3.37], [2.86, 2.8, 2.23], [9.43, 8.6, 3.21], [4.39, 8.59, 1.89], [2.87, 2.49, 9.3], [3.7, 0.43, 3.64], [1.18, 5.38, 1.74], [6.72, 8.98, 6.38], [6.47, 7.08, 1.74], [3.87, 0.27, 1.03], [1.29, 9.53, 4.23], [6.6, 4.66, 2.9], [5.82, 1.96, 2.56], [2.74, 8.51, 10.22], [9.22, 8.24, 6.5], [6.42, 9.91, 0.85], [9.28, 3.82, 1.59], [7.33, 3.02, 4.59], [1.49, 0.21, 9.35], [0.03, 4.59, 9.47], [1.27, 7.67, 7.45], [0.77, 1.83, 3.75], [1.65, 7.76, 2.12], [9.0, 10.21, 1.31], [9.6, 1.23, 9.64]], "Sc": [[7.84, 0.25, 10.09], [0.14, 6.87, 3.11]], "Ti": [[6.32, 2.86, 9.72], [2.77, 5.44, 5.48], [2.72, 1.91, 4.08], [1.17, 8.75, 8.97], [5.58, 2.79, 5.87], [8.17, 1.32, 5.09]]}}, "density": {"method": "The volume that VASP's r²SCAN+rVV10 gave after the learned potential's quench.", "known_error": "It was 4% from the measured density (root mean square) in 45 oxide glasses and dense films.", "g_per_cm3": 8.65}, "thermal_conductivity": {"method": "Calculated by the harmonic theory of Allen and Feldman, in r²SCAN+rVV10 without spin, by our plane-wave PAW DFT code. That relaxed the cell's atoms again at its volume, to 0.003 eV/Å, and found its force constants by perturbation theory, at 500 eV and Γ. They were interpolated to 4×4×4 wavevectors, with the long-ranged forces of the Born charges. A mode's diffusivity sums its couplings to the others by the heat flux, and we gave that sum's delta function a Gaussian's standard deviation of 1.2 meV, which is four spacings of the lower half of the modes. The modes have Bose–Einstein statistics, and the structure is frozen at every temperature. Anharmonicity, the long free paths of sound waves, any electrons' heat and a film's interfaces are left out.", "known_error": "It usually reads low, and it failed its check on films. For about 55 bulk oxide glasses at room temperature, it gave a median 0.8 of the measured value, and 0.65 to 1.1 for eight in ten. About a quarter of those were measured as diffusivities, which we multiplied by our own heat capacities. For 19 oxide and nitride films the median was 0.8 too, but that range was 0.5 to 1.6, and it predicted the changes between one laboratory's films no better than assuming none. In–Zn and In–Ga–Zn oxides read 0.45 to 0.75, and no oxide of Hf or Zr could be checked. Other temperatures are nearly unchecked, and the cold values can be much lower still, as Si₃N₄'s was at 100 K.", "at_300_k_w_per_m_k": 0.902, "along_x_y_and_z_at_300_k_w_per_m_k": [0.893, 0.904, 0.908], "by_temperature_w_per_m_k": {"100 K": 0.4, "150 K": 0.582, "200 K": 0.723, "250 K": 0.827, "300 K": 0.902, "400 K": 0.995, "500 K": 1.05, "600 K": 1.08}}, "dielectric_response": {"method": "Perturbation theory in r²SCAN+rVV10 by our DFT code, on a shifted 2×2×2 mesh, with the ions' part from the harmonic modes at Γ. One soft mode can dominate that part in a cell.", "known_error": "These weren't themselves checked against measurements. In 356 oxide cells both constants were a median 2% above those of a method in VASP, whose static constant erred by about 25% against measured oxides. That one was 1.6 to 1.8 times too high for five of nine films with much La or Zr, and only 0.4 to 0.6 of the four highest measured constants, those of Nb₂O₅, SrTa₂O₆, LaLuO₃ and a bismuth borate.", "electronic_dielectric_constant": 4.75, "static_dielectric_constant": 21.7, "mean_born_charges_e": {"Hf": 5.15, "O": -2.54, "Sc": 4.03, "Ti": 4.68}}, "notes_on_the_results": {"remarks": ["1 of the 6 melts showed Bragg peaks at first, and ended amorphous only when cooled again, faster."]}, "run_times": ["r²SCAN+rVV10 relaxation, perturbation theory with a field and Allen–Feldman sums in our DFT code (101 atoms): 782 s on 16 vCPUs (AMD EPYC)."]}